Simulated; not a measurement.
{"formula": "BaLa2In2", "space_group": "P4/mbm", "property": "relaxed structure and formation energy", "method": {"name": "r²SCAN", "program": "dft", "known_error": "On alloys and other crystals with few anions or none in our tests, it missed measured formation enthalpies by 0.05 eV per atom and volumes by 1.5% on average. Its competing phases and elements may have used any of our builds. Put on one zero, their energies agreed within 0.13 meV per atom in nine of ten, but about one magnetic run in fifty ended in another state."}, "notes": ["A learned potential took the relaxation's first steps, and DFT finished it. No distortion of lower symmetry was looked for, except any that an order of spins or orbitals brings, so the crystal may be unstable against one.", "The hull is built from a list of measured and predicted phases of these elements, in the same method. Most of those were relaxed by a learned potential and then loosely by DFT, which in a few left the potential's cell as it was.", "The states at the Fermi level are averaged over about 0.1 eV.", "The formation energy is relative to bcc Ba, double hcp La and tetragonal In.", "Our list of phases has no other structure of this formula, so none was compared."], "caution": "Some of these results are doubtful; see the notes after them.", "structure": {"cell": {"a": 9.657, "c": 3.67}, "sites": [["Ba", "2a", 0, 0, 0], ["La", "4g", 0.1175, 0.6175, 0], ["In", "4h", 0.3231, 0.8231, 0.5]], "relaxed_in": "r²SCAN", "before_relaxation": {"source": "a calculated one from the Alexandria database", "space_group": "P4/mbm", "cell": {"a": 9.684, "c": 3.659}, "sites": [["Ba", "2a", 0, 0, 0], ["La", "4g", 0.1162, 0.6162, 0], ["In", "4h", 0.3222, 0.8222, 0.5]]}}, "values": {"formation_energy_eV_per_atom": -0.508, "energy_above_hull_meV_per_atom": 43, "cohesive_energy_eV_per_atom": 3.45, "band_gap_eV": 0.0, "states_at_fermi_level_per_eV_per_atom": 1.06, "unenhanced_sommerfeld_coefficient_mJ_per_K2_per_mol_of_atoms": 2.5, "density_g_per_cm3": 6.26, "volume_Å3_per_atom": 34.23, "magnetic_order": "ferromagnetic", "kind_of_order_is_decided_in_this_method": false, "net_moment_μB_per_formula_unit": 0.35, "dimensions_of_bonding": 3, "is_polar": false, "nearest_neighbours_Å": {"La–La": 3.21, "La–In": 3.35, "Ba–Ba": 3.67}, "neighbours": {"Ba": "2 Ba at 3.67 Å, 4 La at 3.86 Å and 8 In at 4.00 Å", "La": "3 La (1 at 3.21 and 2 at 3.67 Å), 6 In (2 at 3.35 and 4 at 3.43 Å) and 2 Ba at 3.86 Å", "In": "6 La (2 at 3.35 and 4 at 3.43 Å), 2 In at 3.67 Å and 4 Ba at 4.00 Å"}, "lowest_mixture_of_other_formulas": [{"formula": "LaIn", "space_group": "I4/mmm", "share_of_atoms": 0.407, "formation_energy_eV_per_atom": -0.66, "structure_is_from": "our own calculations"}, {"formula": "La5In3", "space_group": "I4/mcm", "share_of_atoms": 0.314, "formation_energy_eV_per_atom": -0.547, "structure_is_by_analogy": true}, {"formula": "Ba28In11", "space_group": "Imm2", "share_of_atoms": 0.279, "formation_energy_eV_per_atom": -0.395, "structure_is_by_analogy": true}], "energy_above_that_mixture_meV_per_atom": 43}, "notes_on_the_results": {"notes": ["The magnetic order is undecided, since the lowest states are too close to rank with confidence. DFT often gives a metal weak moments that the real one lacks, so this one's may not be real."]}, "run_times": {"relaxation_and_ground_state": ["The learned potential PET-MAD, first guess at the structure, which DFT may not use (10 atoms): 19 s on 4 vCPUs (AMD EPYC).", "r²SCAN single point, 7 runs (10 atoms): from 13 s (126 k-points, light settings) to 1.7 min (126 k-points, spin-polarised, light settings) on 4 vCPUs, summing to 4.5 min.", "r²SCAN single point, 4 runs (spin-polarised): from 10 s (20 atoms, 72 k-points, light settings) to 19 s (10 atoms, 252 k-points) on 16 vCPUs (AMD EPYC), summing to 57 s.", "r²SCAN relaxation (10 atoms, 108 k-points, spin-polarised, 6 steps): 25 s on 16 vCPUs (AMD EPYC).", "r²SCAN single point with band energies (10 atoms, 252 k-points, bands at 96 k-points, spin-polarised): 30 s on 16 vCPUs (AMD EPYC).", "Together these used 49 vCPU-minutes."]}}